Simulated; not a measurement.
{"step": "CCHCHCHO* → CCHCHCO* + H*", "face": "Ru(10-11)", "about": "Part of a network of reactions for the thermal atomic layer deposition of Ru on itself. The slab was cut from the crystal at rev-vdW-DF2's lattice (a = 2.711, c = 4.276 Å), and is 6.5 Å thick, with its lowest 50% of atoms held. In rev-vdW-DF2 its surface energy is 10% above that of the lowest face that was tried, (0001). In rev-vdW-DF2's tests of this slab with Cl, CO and an adatom, a finer k-mesh than the energies' moved an energy of adsorption by up to 0.02 eV (1.0%), a wider cell (where the site was the same) by 0.008 eV (0.4%), and more held layers by 0.09 eV (4.8%), where the percentages are of those energies' mean size.", "method": "Plane-wave PAW DFT in our DFT code. rev-vdW-DF2 made the structures and vibrations, from starts that learned potentials proposed, and r²SCAN+rVV10, optB88-vdW and RPBE are single points on those structures. optB88-vdW is close kin to rev-vdW-DF2, so their agreement shows little, and RPBE has no dispersion, so it binds large fragments too weakly. A star marks what is adsorbed. Each fragment is alone in its cell on a clean face, where a film that grows is crowded and rough. Energies are electronic, with no zero-point energy unless they say so. The slab is Ru56, with its lowest 28 atoms held, in a cell of 0.93 nm² by 22.5 Å, with a dipole correction. Its k-mesh is 2×2 shifted for structures and 3×3 for energies, which are extrapolated from a Gaussian smearing of 0.2 eV. Each energy had a search for lower electronic states. rev-vdW-DF2's also tested for a magnet, and the other methods have spin only where it found one. Wavenumbers are with the slab held still, so by the reduced mass the stretch of a bond to one of its atoms is too low, by up to about half where that atom is much the lighter. Reactants and products are each at their lowest found, and apart, from runs that aren't among those timed here. Atoms count as bonded within 1.22 times the sum of their covalent radii plus 0.1 Å, and hollows of different stacking aren't told apart.", "search": "The learned potential PET-MAD began 18 scans and 40 guesses with the bonds half made, and refined the lowest, which it also tried at 24 other places. Another learned potential climbed from 32 copies of the lowest tops. DFT tried 3 of the lowest paths, and a lower one may exist. Moves between sites and conformers are taken to be faster than the step. One calculator jumped between all these structures, which is the likely cause of any warning on its trajectory's energy.", "known_errors": ["Against 15 barriers of small molecules on Ru, Rh, Ir and NiAl, derived from measurements (three are those of functionals that match molecular beams, one of them RPBE), the mean absolute error was 0.41 eV (46% of the mean size) in rev-vdW-DF2, 0.50 (55%) in r²SCAN+rVV10, 0.35 (39%) in optB88-vdW and 0.16 (18%) in RPBE. On average rev-vdW-DF2 put the 7 from the gas 0.56 eV (77%) too low, the 5 splittings on the surface 0.29 eV (31%) too low and the 3 recombinations 0.28 eV (22%) too high. In rev-vdW-DF2, 29 differences between them of over 0.2 eV (0.87 on average) were 58% off, and 86% had the right sign. So rev-vdW-DF2 missed our pass mark (0.2 eV and 25%, with differences under 50% off and 85% right in sign). RPBE met it. Trends between faces are barely tested. No measured case had a halogen, a precursor or a large ligand, or was on Mo or a silicide.", "A random 162 steps were searched again on PET-MAD alone, about three times as hard and from another seed. In rev-vdW-DF2 its top was over 0.1 eV lower (about 14% of a typical barrier) in 24, and that much higher in 11. Only 10 of the lower ones were converged saddles that lead to the products, and those were at most 0.5 eV lower.", "As a test of the program alone, VASP made r²SCAN+rVV10 single points on the same structures for 1099 steps of smaller fragments without spin. Its barriers differed from our DFT code's by a mean 0.004 eV (0.6% of their mean size), and by at most 0.03."], "outcome": "The top is a saddle that was converged on DFT's forces, with a negative curvature along its mode. DFT relaxations from its two sides gave the structures before and after it. Those could stop at 0.05 eV/Å, so either may be a shelf and no true minimum.", "top_above_the_reactants_eV": {"rev-vdW-DF2": 0.31, "r²SCAN+rVV10": 0.25, "optB88-vdW": 0.39, "RPBE": 0.37, "range": "0.14 eV, 42% of their mean size (0.14 eV without RPBE)"}, "reaction_energy_eV": {"rev-vdW-DF2": -0.43, "r²SCAN+rVV10": -0.54, "optB88-vdW": -0.35, "RPBE": -0.37, "range": "0.19 eV, 45% of their mean size (0.19 eV without RPBE)", "signs": "agree"}, "rates": {"about": "By transition-state theory, at kT/h over the highest in free energy of the top and the two sides, with no tunnelling, diffusion or count of equivalent paths. Where two fragments meet, a constant is per site, and is to be multiplied by both coverages. The adsorbate's atoms vibrate harmonically on a rigid slab, with imaginary modes and those under 50 cm⁻¹ raised to that, which understates the entropy of what is loosely bound.", "°C": [200, 300, 400], "forward": {"rev-vdW-DF2_zero_point_change_to_the_top_eV": -0.14, "rev-vdW-DF2_prefactor_over_the_top_at_300_°C_per_s": "5.8e+12", "log10_rate_constant_per_s": {"rev-vdW-DF2": [10.9, 11.3, 11.5], "r²SCAN+rVV10": [11.4, 11.7, 11.9], "optB88-vdW": [10.0, 10.5, 10.9], "RPBE": [10.2, 10.7, 11.1], "range": [1.4, 1.2, 1.0], "range_without_RPBE": [1.4, 1.2, 1.0]}}, "backward": {"rev-vdW-DF2_zero_point_change_to_the_top_eV": -0.01, "rev-vdW-DF2_prefactor_over_the_top_at_300_°C_per_s": "8.8e+12", "log10_rate_constant_per_s": {"rev-vdW-DF2": [5.1, 6.5, 7.5], "r²SCAN+rVV10": [4.5, 6.0, 7.1], "optB88-vdW": [5.1, 6.5, 7.5], "RPBE": [5.2, 6.6, 7.5], "range": [0.7, 0.6, 0.4], "range_without_RPBE": [0.6, 0.5, 0.4]}}}, "in_rev-vdW-DF2": {"apart": {"CCHCHCHO*": "C to 4 Ru; C to 1 Ru (×3); O to 2 Ru", "CCHCHCO*": "C to 4 Ru; C to 1 Ru (×2); C to 2 Ru; O to 2 Ru", "H*": "H to 3 Ru"}, "along_the_path": {"before": {"eV_against_the_top_on_the_structures_mesh": -0.05, "parting_C6–H7_Å": 1.19, "bonded": "C to 4 Ru; C to 1 Ru (×2); C to 2 Ru; H to 1 Ru; O to 2 Ru"}, "top": {"eV_against_the_top_on_the_structures_mesh": 0.0, "parting_C6–H7_Å": 1.44, "bonded": "C to 4 Ru; C to 1 Ru (×2); C to 2 Ru; H to 1 Ru; O to 2 Ru"}, "after": {"eV_against_the_top_on_the_structures_mesh": -0.68, "parting_C6–H7_Å": 2.78, "bonded": "C to 4 Ru; C to 1 Ru (×2); C to 2 Ru; H to 3 Ru; O to 2 Ru"}}, "at_the_top": {"bonds_to_the_slab_Å": {"C1–Ru(s)": [2.04, 2.12, 2.19, 2.23], "C2–Ru(s)": [2.31], "C4–Ru(s)": [2.27], "C6–Ru(s)": [2.12, 2.28], "H7–Ru(s)": [1.71], "O8–Ru(s)": [2.14, 2.17]}, "own_bonds_Å": {"C1–C2": 1.44, "C2–H3": 1.09, "C2–C4": 1.41, "C4–H5": 1.09, "C4–C6": 1.44, "C6–O8": 1.34}, "bader_charge_e": -1.2, "bader_charges_e": {"C1": -0.55, "C2": -0.07, "H3": 0.07, "C4": -0.08, "H5": 0.08, "C6": 0.39, "H7": -0.01, "O8": -1.04}, "work_function_eV": {"clean": 5.2, "with_it": 4.57}, "d_band_centre_of_the_bonded_atoms_when_clean_eV": -1.38, "largest_move_of_a_slab_atom_Å": 0.2, "wavenumbers_cm-1": "679i 201 228 259 302 348 371 414 465 510 602 697 769 788 857 1008 1067 1128 1199 1337 1368 1686 3050 3102", "structure_Å": "C1 0.00 0.00 0.90; C2 -0.74 0.43 2.06; H3 -1.30 -0.27 2.70; C4 -0.77 1.82 2.29; H5 -1.38 2.31 3.06; C6 0.10 2.57 1.42; H7 1.44 2.08 1.52; O8 0.10 3.92 1.48; Ru(s) 1.19 1.55 -0.09; Ru(s) 1.22 -1.18 -0.22; Ru(s) -1.46 -1.25 0.00; Ru(s) -1.47 1.50 0.16; Ru(s) 1.22 4.29 -0.29; Ru(s) -1.50 4.30 0.07"}}, "run_times": ["a search for a fragment's poses with the learned potential PET-MAD (64 atoms): 367 s on 16 vCPUs (AMD EPYC).", "a search for a step's saddles with the learned potential PET-MAD (64 atoms): 553 s on 16 vCPUs (AMD EPYC).", "rev-vdW-DF2 search for a saddle and its ends in our DFT code, with the learned potential PET-MAD choosing the steps (64 atoms): 836 s on 16 vCPUs (Intel Xeon).", "rev-vdW-DF2 relaxation of a slab in our DFT code (56 atoms): 27 s on 16 vCPUs (AMD EPYC).", "rev-vdW-DF2 single point on a slab in our DFT code, with a search for lower electronic states, 3 runs (56 to 64 atoms): 19 to 373 s each on 16 vCPUs (AMD EPYC, Intel Xeon).", "r²SCAN+rVV10 single point on a slab in our DFT code, with a search for lower electronic states, 2 runs (56 to 64 atoms): 134 to 228 s each on 16 vCPUs (AMD EPYC, Intel Xeon).", "optB88-vdW single point on a slab in our DFT code, with a search for lower electronic states, 2 runs (56 to 64 atoms): 45 to 84 s each on 16 vCPUs (AMD EPYC, Intel Xeon).", "RPBE single point on a slab in our DFT code, with a search for lower electronic states, 2 runs (56 to 64 atoms): 46 to 65 s each on 16 vCPUs (AMD EPYC, Intel Xeon).", "searches for saddles and their ends with a learned potential, and not DFT (64 atoms): 22 s on one shared H100.", "rev-vdW-DF2 force constants of an adsorbate by finite differences in our DFT code, 2 runs (64 atoms): 275 to 339 s each on 16 vCPUs (AMD EPYC)."]}